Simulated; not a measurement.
{"material": "amorphous SiO₂/largely crystalline HfO₂ with an oxide layer of 75% Tc and 25% B", "family": "dipole layers between amorphous silica and largely crystalline hafnia", "design": {"dopant": "B", "codopant": "Tc", "share": 75}, "added_cations_1e14_per_cm2": {"B": 1.81, "Tc": 5.44}, "method": "Learned potentials made this structure. NEP89 quenched the two films, and PET-MAD relaxed them, and then, with every mass set to 25 u, melted the middle of the stack at 5000 K, held it at 3200 K for 4.5 ps, cooled it to 1400 K in 9 ps and then to 100 K, and relaxed it. r²SCAN at 500 eV (PAW, Γ point, dipole correction) then relaxed it for up to 12 steps, towards 0.12 eV/Å. Atoms tagged 0 stayed where the potentials put them, and those tagged 2 moved as one body. The undoped stacks' and crystalline oxides' values were calculated beforehand in the DFT code, with the same PAW files. A threshold shift is the vacuum step of a blank, which is the same stack with a layer of HfO₂, less this stack's. In trials with Tc alone, no chain of bonds joined the silica to the hafnia in 8 of 11 cells. The shift of such a cell is that of two separate faces with the oxide between them, and not of a bonded gate stack.", "check_against_measurements": "This method missed its check: for six elements, differences between mean shifts were 0.32 V off, where 0.25 was allowed and predicting no change gives 0.44. That supports a large change's direction, and not its size. The other quantities are unchecked. No measured shift was compared for B. No measured shift was compared for Tc.", "limits": "There is no silicon channel, gate metal or fixed charge, and the layer was put at the interface by hand. The potentials have no explicit long-range electrostatics. PET-MAD's energies favour large dipoles more than r²SCAN's do, so it probably exaggerates differences between layers. The slab's free faces can set its gap. The melt's height is fixed by an assumed volume for each oxide, which the added thickness mostly repeats.", "note": "This is one small glass. Its step scatters from glass to glass by 0.6 to 1.2 V, depending on the layer, so only the mean of many is a prediction. A state's shares are as the DFT code divides it among the atoms, and another division would give other shares.", "zero_of_the_shifts": "The blank only adds HfO₂ to HfO₂, which should shift nothing, yet its vacuum step lies 0.26 ± 0.05 V from that of the stack with no layer, for an unknown cause. So the zero of these shifts is unsure by about that much, and those from the blank were mostly more negative than the measured ones.", "left_out_of_the_mean_because": "the gap was under 0.2 eV", "r2SCAN": {"vacuum_step_hafnia_less_silica_eV": -3.11, "slab_gap_eV": 0.015, "highest_filled_state_shares": {"Si": 0.04, "O": 0.96, "Hf": 0.0, "B": 0.0, "Tc": 0.0}, "lowest_empty_state_shares": {"Si": 0.0, "O": 0.43, "Hf": 0.03, "B": 0.01, "Tc": 0.53}, "threshold_shift_V": 1.582, "largest_force_left_eV_per_angstrom": 0.193, "dopants": {"B": {"effective_coordination_number": 3.46, "oxygen_bond_angstrom": 1.434, "share_of_its_oxygens_on_Si": 0.0, "share_of_its_oxygens_on_Hf": 0.86}, "Tc": {"effective_coordination_number": 3.91, "oxygen_bond_angstrom": 1.725, "share_of_its_oxygens_on_Si": 0.04, "share_of_its_oxygens_on_Hf": 0.44}}, "Si_O_Si_bridges": 47, "oxygens_on_one_Si": 2, "O_O_bonds": 0}, "structure_from_the_learned_potentials": {"cell_angstrom": [10.5, 10.5, 32.0], "elements": "Si O O O O O O O O O Si O Si O O Si Si Si O O O O Si O O O O O Si O O Si O O O Si Si O O O O O O O O Si O Si O O Si Si Si O Si Si Si Si O O Si O O Si O O O Si O O Si O O O Hf Hf Hf O O Hf Hf O O O O Hf O O O Hf O O Hf O O O Hf O O Hf Hf Hf O Hf O O O O Hf O Hf O O O Hf Hf O O O O Hf O Hf O Hf O O O O Hf O O O O O O O Hf O O O O Hf Hf B O O Tc Tc O O O O O O O O O O Tc O O B Tc O O O O O O Tc O O O Tc O", "tags": "10111111100010110000100100100100111111000100100010111111100011001100011121121111111122221112121212122121122122222111212221212212122211211121122211111111111111111111111111111111", "positions_angstrom": [[6.753, 4.318, 11.811], [1.604, 3.578, 8.847], [9.001, 1.692, 9.724], [10.178, 3.658, 10.805], [7.575, 5.618, 12.242], [8.163, 9.698, 10.043], [7.201, 0.396, 12.26], [5.842, 4.632, 10.484], [5.598, 9.412, 10.735], [5.848, 6.997, 9.21], [1.526, 3.075, 7.314], [8.261, 9.441, 5.583], [9.152, 2.438, 11.131], [1.726, 1.472, 7.249], [9.808, 6.861, 12.183], [0.524, 7.859, 11.886], [8.939, 3.014, 6.229], [4.393, 4.19, 7.256], [9.164, 0.213, 7.706], [5.529, 4.785, 6.198], [3.948, 0.967, 10.705], [5.599, 0.946, 6.412], [9.341, 0.075, 6.088], [0.153, 9.31, 12.52], [7.541, 5.536, 7.767], [2.897, 3.779, 6.651], [3.891, 2.281, 13.028], [0.413, 10.182, 5.827], [8.28, 0.438, 9.027], [1.915, 7.234, 12.476], [4.138, 5.215, 8.489], [7.196, 8.347, 6.215], [1.629, 5.321, 10.772], [7.502, 8.197, 12.019], [0.817, 0.14, 10.325], [0.522, 0.273, 11.94], [1.486, 9.306, 9.669], [5.754, 4.071, 13.064], [1.435, 9.415, 8.067], [3.192, 10.084, 6.178], [8.231, 4.339, 5.526], [9.906, 1.421, 12.176], [5.116, 2.912, 7.952], [6.744, 0.899, 8.741], [8.37, 6.716, 9.966], [7.1, 5.345, 6.208], [7.702, 2.66, 7.253], [7.386, 6.855, 8.711], [3.001, 9.117, 10.208], [7.171, 6.848, 5.528], [1.22, 3.82, 10.387], [4.932, 5.794, 9.782], [3.01, 1.622, 11.846], [7.738, 3.086, 11.549], [4.322, 10.036, 10.018], [8.31, 6.879, 11.59], [7.109, 9.624, 11.336], [1.708, 10.411, 6.81], [7.702, 8.119, 7.745], [9.097, 1.572, 5.437], [4.22, 3.789, 13.4], [3.214, 4.92, 12.862], [4.488, 10.1, 8.407], [6.295, 1.896, 7.55], [0.676, 8.044, 10.265], [1.969, 0.635, 12.584], [5.653, 8.899, 6.233], [4.717, 10.113, 6.798], [10.487, 3.394, 6.74], [2.16, 2.818, 11.207], [2.689, 6.0, 11.77], [3.963, 6.444, 10.887], [4.677, 5.933, 26.562], [1.747, 7.309, 20.691], [7.902, 7.659, 22.512], [6.116, 9.436, 25.036], [5.104, 9.68, 21.228], [5.736, 9.853, 19.15], [3.608, 9.314, 22.669], [10.483, 2.252, 21.104], [2.811, 7.449, 22.432], [6.699, 0.759, 20.95], [2.113, 2.801, 19.088], [6.542, 5.998, 22.936], [2.236, 5.935, 26.511], [0.866, 2.435, 25.03], [9.928, 9.435, 26.562], [5.001, 0.686, 24.744], [3.707, 5.744, 22.557], [5.54, 2.47, 20.799], [8.916, 2.554, 22.415], [10.25, 7.685, 24.748], [3.072, 6.94, 19.167], [5.002, 7.684, 24.749], [2.444, 5.095, 19.471], [10.252, 4.186, 24.746], [7.971, 0.691, 22.509], [2.236, 2.435, 26.504], [1.185, 6.039, 22.906], [8.782, 4.183, 26.139], [6.119, 2.435, 25.041], [7.617, 4.321, 22.5], [9.928, 5.934, 26.562], [8.346, 4.026, 18.891], [0.899, 9.491, 22.763], [5.002, 4.184, 24.748], [2.277, 0.682, 24.549], [6.74, 2.353, 18.835], [0.867, 5.936, 25.036], [2.236, 9.438, 26.509], [3.529, 4.182, 26.136], [7.487, 2.438, 26.518], [7.53, 4.18, 24.555], [9.707, 0.242, 21.469], [2.346, 4.304, 22.482], [0.013, 6.207, 21.039], [7.529, 0.69, 24.555], [4.248, 1.038, 21.708], [7.528, 7.684, 24.554], [4.677, 9.434, 26.56], [3.53, 0.683, 26.134], [6.26, 2.638, 22.791], [6.116, 5.934, 25.038], [6.992, 4.005, 20.623], [3.531, 7.683, 26.138], [7.486, 9.438, 26.509], [6.411, 9.378, 22.798], [2.279, 4.186, 24.55], [1.458, 2.317, 22.875], [8.781, 7.684, 26.138], [9.93, 2.433, 26.559], [10.25, 0.684, 24.744], [9.032, 1.227, 15.893], [0.715, 4.184, 21.275], [4.677, 2.432, 26.563], [4.394, 1.651, 19.009], [1.551, 0.963, 20.615], [2.422, 0.47, 22.437], [7.487, 5.936, 26.511], [0.61, 2.96, 15.479], [8.972, 5.857, 22.328], [2.279, 7.684, 24.554], [0.866, 9.435, 25.034], [8.782, 0.684, 26.139], [2.721, 3.809, 19.766], [4.065, 3.947, 15.057], [3.55, 3.504, 20.882], [9.433, 2.838, 15.604], [6.707, 0.586, 18.339], [2.208, 0.503, 17.568], [4.296, 7.797, 20.702], [3.596, 5.757, 17.285], [9.734, 8.155, 21.427], [9.529, 5.454, 19.548], [5.004, 5.533, 19.858], [5.078, 7.612, 18.214], [0.772, 5.984, 15.927], [8.759, 3.862, 16.972], [8.925, 9.415, 23.132], [4.569, 5.473, 15.891], [8.722, 3.348, 14.169], [4.475, 6.779, 14.858], [10.026, 9.43, 22.143], [0.508, 7.495, 16.631], [9.503, 2.6, 19.499], [1.812, 7.792, 17.897], [0.573, 8.674, 15.441], [6.936, 7.788, 20.65], [6.255, 0.538, 16.738], [6.163, 5.274, 16.36], [2.757, 0.96, 19.057], [7.249, 6.005, 18.557], [8.283, 0.049, 18.416], [9.484, 7.515, 17.355], [6.025, 6.819, 19.424], [3.263, 9.954, 19.842]]}, "structure_after_r2SCAN": {"cell_angstrom": [10.5, 10.5, 32.0], "elements": "Si O O O O O O O O O Si O Si O O Si Si Si O O O O Si O O O O O Si O O Si O O O Si Si O O O O O O O O Si O Si O O Si Si Si O Si Si Si Si O O Si O O Si O O O Si O O Si O O O Hf Hf Hf O O Hf Hf O O O O Hf O O O Hf O O Hf O O O Hf O O Hf Hf Hf O Hf O O O O Hf O Hf O O O Hf Hf O O O O Hf O Hf O Hf O O O O Hf O O O O O O O Hf O O O O Hf Hf B O O Tc Tc O O O O O O O O O O Tc O O B Tc O O O O O O Tc O O O Tc O", "tags": "10111111100010110000100100100100111111000100100010111111100011001100011121121111111122221112121212122121122122222111212221212212122211211121122211111111111111111111111111111111", "positions_angstrom": [[6.817, 4.306, 11.752], [1.604, 3.578, 8.847], [9.003, 1.684, 9.738], [10.285, 3.574, 10.86], [7.6, 5.618, 12.222], [8.187, 9.7, 10.054], [7.14, 0.362, 12.253], [5.959, 4.598, 10.392], [5.632, 9.342, 10.718], [5.848, 6.997, 9.21], [1.526, 3.075, 7.314], [8.261, 9.441, 5.583], [9.214, 2.397, 11.152], [1.726, 1.472, 7.249], [9.863, 6.821, 12.165], [0.592, 7.806, 11.876], [8.939, 3.014, 6.229], [4.393, 4.19, 7.256], [9.164, 0.213, 7.706], [5.529, 4.785, 6.198], [4.024, 0.89, 10.802], [5.599, 0.946, 6.412], [9.341, 0.075, 6.088], [0.24, 9.252, 12.537], [7.541, 5.536, 7.767], [2.897, 3.779, 6.651], [3.917, 2.274, 13.119], [0.413, 10.182, 5.827], [8.28, 0.438, 9.027], [1.982, 7.202, 12.485], [4.138, 5.215, 8.489], [7.196, 8.347, 6.215], [1.706, 5.265, 10.838], [7.582, 8.197, 12.043], [0.866, 0.102, 10.348], [0.57, 0.224, 11.958], [1.519, 9.274, 9.66], [5.787, 4.054, 12.969], [1.435, 9.415, 8.067], [3.192, 10.084, 6.178], [8.231, 4.339, 5.526], [9.904, 1.326, 12.184], [5.116, 2.912, 7.952], [6.744, 0.899, 8.741], [8.383, 6.73, 9.961], [7.1, 5.345, 6.208], [7.702, 2.66, 7.253], [7.386, 6.855, 8.711], [3.034, 9.072, 10.198], [7.171, 6.848, 5.528], [1.307, 3.776, 10.404], [4.976, 5.754, 9.77], [3.08, 1.599, 11.903], [7.839, 3.083, 11.627], [4.351, 9.997, 10.018], [8.362, 6.869, 11.584], [7.13, 9.578, 11.321], [1.708, 10.411, 6.81], [7.702, 8.119, 7.745], [9.097, 1.572, 5.437], [4.297, 3.779, 13.459], [3.251, 4.914, 13.012], [4.488, 10.1, 8.407], [6.295, 1.896, 7.55], [0.722, 8.003, 10.259], [1.984, 0.658, 12.624], [5.653, 8.899, 6.233], [4.717, 10.113, 6.798], [10.487, 3.394, 6.74], [2.31, 2.794, 11.174], [2.761, 5.938, 11.841], [4.058, 6.325, 10.963], [6.188, 5.737, 26.683], [3.185, 7.195, 20.84], [9.391, 7.47, 22.624], [7.627, 9.24, 25.157], [6.568, 9.504, 21.306], [7.285, 9.583, 19.267], [5.094, 9.135, 22.796], [11.95, 2.079, 21.235], [4.308, 7.268, 22.546], [8.192, 0.566, 21.055], [3.856, 2.738, 19.08], [8.056, 5.8, 23.072], [3.747, 5.739, 26.632], [2.377, 2.239, 25.151], [11.439, 9.239, 26.683], [6.512, 0.49, 24.865], [5.194, 5.564, 22.738], [7.055, 2.289, 20.921], [10.41, 2.352, 22.567], [11.761, 7.489, 24.869], [4.461, 6.917, 19.276], [6.514, 7.488, 24.87], [4.035, 5.019, 19.78], [11.763, 3.99, 24.867], [9.456, 0.483, 22.623], [3.747, 2.239, 26.625], [2.678, 5.846, 23.021], [10.293, 3.988, 26.26], [7.63, 2.239, 25.162], [9.142, 4.123, 22.627], [11.439, 5.738, 26.683], [9.832, 3.817, 18.979], [2.39, 9.304, 22.886], [6.513, 3.988, 24.869], [3.788, 0.487, 24.67], [8.241, 2.204, 18.959], [2.378, 5.74, 25.157], [3.747, 9.243, 26.63], [5.041, 3.986, 26.257], [8.998, 2.242, 26.639], [9.041, 3.984, 24.676], [11.204, 0.052, 21.599], [3.842, 4.126, 22.592], [1.492, 6.015, 21.143], [9.04, 0.494, 24.676], [5.753, 0.864, 21.874], [9.04, 7.489, 24.675], [6.188, 9.238, 26.681], [5.041, 0.487, 26.255], [7.778, 2.435, 22.932], [7.627, 5.738, 25.159], [8.553, 3.8, 20.758], [5.042, 7.487, 26.258], [8.997, 9.242, 26.63], [7.916, 9.166, 22.882], [3.791, 3.99, 24.671], [2.95, 2.134, 23.016], [10.292, 7.488, 26.259], [11.441, 2.237, 26.68], [11.761, 0.488, 24.865], [10.16, 1.33, 15.375], [2.192, 3.991, 21.39], [6.188, 2.236, 26.684], [6.022, 1.401, 19.209], [3.078, 0.912, 20.723], [3.923, 0.292, 22.539], [8.998, 5.74, 26.632], [1.806, 3.038, 15.35], [10.478, 5.66, 22.452], [3.79, 7.488, 24.675], [2.378, 9.239, 25.155], [10.293, 0.488, 26.26], [4.331, 3.704, 19.895], [4.468, 3.974, 15.127], [5.09, 3.307, 21.04], [10.625, 2.945, 15.436], [8.104, 0.434, 18.441], [3.738, 0.34, 17.728], [5.764, 7.593, 20.833], [4.656, 5.731, 17.413], [11.204, 7.969, 21.568], [10.995, 5.28, 19.65], [6.63, 5.266, 20.112], [6.441, 7.333, 18.363], [2.098, 6.392, 15.968], [10.054, 3.67, 17.024], [10.424, 9.227, 23.284], [5.383, 5.324, 15.892], [9.946, 3.776, 14.14], [5.408, 6.659, 14.899], [11.514, 9.24, 22.28], [1.865, 7.811, 16.855], [11.025, 2.426, 19.601], [3.176, 7.911, 18.14], [1.961, 9.138, 15.837], [8.447, 7.469, 20.722], [7.534, 0.437, 16.879], [6.961, 4.857, 16.2], [4.288, 0.833, 19.197], [8.664, 5.769, 18.525], [9.703, -0.03, 18.356], [10.855, 7.771, 17.607], [7.505, 6.552, 19.498], [4.753, 9.784, 20.025]]}, "run_times": ["melt and quench of 2 cells with the learned potential PET-MAD, 64 runs (176 atoms): 3,810 to 7,221 s each on 4 vCPUs (AMD EPYC).", "r²SCAN relaxation, 127 runs (176 atoms): 197 to 989 s each on 16 vCPUs (AMD EPYC, Intel Xeon).", "HSE06 single point, 3 runs (176 atoms): 1,290 to 1,454 s each on 16 vCPUs (AMD EPYC, Intel Xeon)."]}